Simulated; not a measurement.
{"formula": "Ir0.254Al0.746", "space_group": "Fm-3m", "property": "random alloy", "of": {"alloy": "Ir1-xAlx", "x": 0.746}, "method": {"name": "r²SCAN on a special quasirandom cell of 63 atoms, at 0 K and without the entropy of mixing", "program": "The DFT code, and icet 4.0 for the arrangement", "known_error": "In our tests on six alloys of two metals, the mixing energy missed the measured or fitted one by 17 meV per atom on average, and by 48 in Cu–Au."}, "notes": ["Neither end member was found to have moments, and the cell was calculated without spin.", "The distances are means over each shared site's 12 nearest atoms.", "The formation energy is relative to fcc Al and fcc Ir.", "Our list of phases has no other structure of this formula, so none was compared."], "values": {"mixing_energy_meV_per_atom": -466.1, "interaction_parameter_eV_per_shared_site": -2.46, "formation_energy_eV_per_atom": -0.466, "density_g_per_cm3": 7.76, "volume_Å3_per_atom": 14.75, "volume_above_vegards_law_percent": -4.6, "mean_nearest_neighbour_distances_Å": {"Ir–Ir": 2.97, "Ir–Al": 2.67, "Al–Al": 2.8}}, "structure": {"cell": {"a": 3.893}, "sites": [[{"Ir": 0.254, "Al": 0.746}, "4a", 0, 0, 0]], "relaxed_in": "r²SCAN", "starting_structure": "one between the relaxed Ir and Al, both begun in the structure of Ir, which is a measured one from the Crystallography Open Database"}, "ground_state": {"method": "r²SCAN", "program": "dft", "energy_above_hull_meV_per_atom": 285}, "notes_on_the_results": {"notes": ["Among measured and predicted phases the hull is of IrAl3 (P6_3/mmc) and Ir8Al21 (I4_1/a), and lies 751 meV per atom below the end members in this structure, from which the mixing energy is taken.", "The mixing energy takes the end members on the cell's own k-points, and would be −467.1 meV per atom with them on their usual meshes. In our tests on small cells of metals, the k-points left errors of up to 4 meV per atom in the mixing energy.", "The structure is the supercell's average, in Ir's symmetry, and the atoms lie up to 0.45 Å from its sites. A learned potential took the relaxation's first steps, and DFT finished it."]}, "run_times": {"this_property": ["r²SCAN single point, 9 runs: from 1 s (1 atom, 16×16×16 k-mesh, light settings) to 37 s (1 atom, 7,560 k-points) on 4 vCPUs, summing to 82 s.", "r²SCAN single point (63 atoms, 120 k-points): 4.2 min on 16 vCPUs (AMD EPYC).", "r²SCAN relaxation, 6 runs (1 atom): from 1 s (13×13×13 k-mesh, 2 steps) to 6 s (23×23×23 k-mesh, 4 steps) on 4 vCPUs (AMD EPYC), summing to 25 s.", "r²SCAN relaxation (63 atoms, 48 k-points, 3 steps): 6.6 min on 16 vCPUs (AMD EPYC).", "r²SCAN single point with band energies, 2 runs (1 atom, 14×14×14 k-mesh): 1 s (bands at 376 k-points) and 2 s (bands at 413 k-points) on 4 vCPUs (AMD EPYC).", "r²SCAN single point with density of states (1 atom, 21×21×21 k-mesh): 2 s on 4 vCPUs (AMD EPYC).", "r²SCAN+SOC single point with density of states (1 atom, 21×21×21 k-mesh): 8 s on 4 vCPUs (AMD EPYC).", "The learned potential PET-MAD, first guess at the structure, which DFT may not use (1 atom): 14 s on 4 vCPUs (AMD EPYC).", "The learned potential PET-MAD, relaxations of the shaken end members, with the choice of their supercell (63 atoms): 65 s on 4 vCPUs (AMD EPYC).", "icet and the learned potential PET-MAD, search for a special quasirandom structure, and its relaxation to start DFT from (63 atoms): 45 s on 4 vCPUs (Intel Xeon).", "r²SCAN relaxation, unconverged, 3 runs (63 atoms, 48 k-points, 6 steps): 6.5 to 12 min each on 16 vCPUs (AMD EPYC), summing to 25 min.", "Together these used 9.8 vCPU-hours.", "Of these, the runs added for a random alloy's supercell used 9.8 vCPU-hours.", "Its runs, timed or not, include those on its pure end members."]}}